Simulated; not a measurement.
{"fragment": "SiHN(C(CH3)(NCH3))(CH3)", "formula": "SiC4H10N2", "face": "Cu(111)", "about": "Part of a network of reactions for the thermal atomic layer deposition of Cu on itself. The slab was cut from the crystal at rev-vdW-DF2's lattice (a = 3.608 Å), and is 6.2 Å thick, with its lowest 50% of atoms held. In rev-vdW-DF2's tests of this slab with Cl, CO and an adatom, a finer k-mesh than the energies' moved an energy of adsorption by up to 0.02 eV (1.4%), a wider cell (where the site was the same) by 0.03 eV (2.2%), and more held layers by 0.04 eV (3.0%), where the percentages are of those energies' mean size.", "method": "Plane-wave PAW DFT. rev-vdW-DF2 made the structures and vibrations, from starts that learned potentials proposed, and r²SCAN+rVV10, optB88-vdW and RPBE are single points on those structures. optB88-vdW is close kin to rev-vdW-DF2, so their agreement shows little, and RPBE has no dispersion, so it binds large fragments too weakly. A star marks what is adsorbed. Each fragment is alone in its cell on a clean face, where a film that grows is crowded and rough. Energies are electronic, with no zero-point energy unless they say so. The slab is Cu64, with its lowest 32 atoms held, in a cell of 0.90 nm² by 25 Å, with a dipole correction. Its k-mesh is 2×2 shifted for structures and 4×4 shifted for energies, which are extrapolated from a Gaussian smearing of 0.2 eV. Each energy had a search for lower electronic states. rev-vdW-DF2's also tested for a magnet, and the other methods have spin only where it found one. Free molecules and solids were relaxed in rev-vdW-DF2 too, in cells and meshes of their own, and each method has one cutoff for them and the slab. Atoms count as bonded within 1.22 times the sum of their covalent radii plus 0.1 Å, and hollows of different stacking aren't told apart. Wavenumbers are with the slab held still, so by the reduced mass the stretch of a bond to one of its atoms is too low, by up to about half where that atom is much the lighter.", "search": "The learned potential PET-MAD relaxed 112 starts, which were made by docking it at random sites. It then tried 96 changes to the lowest. Another learned potential relaxed 144 more starts. DFT relaxed 5 of the proposed structures.", "known_errors": ["Against 9 binding energies of H, O and small molecules on Ru, Rh and Ir, derived from measurements, the mean absolute error was 0.33 eV (29% of the mean size) in rev-vdW-DF2, 0.49 (43%) in r²SCAN+rVV10, 0.33 (29%) in optB88-vdW and 0.29 (25%) in RPBE. In rev-vdW-DF2, all of them were too strong. RPBE's error is mostly that of NH₃ and two alkanes, which it binds too weakly or not at all. In rev-vdW-DF2, 7 differences between them of over 0.2 eV (0.61 on average) were 25% off, and 100% had the right sign. So rev-vdW-DF2 missed our pass mark (0.2 eV and 25%, with differences under 50% off and 85% right in sign). Trends between faces are barely tested. No measured case had a halogen, a precursor or a large ligand, or was on Mo or a compound.", "A random 75 early fragments were searched again, about three times as hard and from another seed. In rev-vdW-DF2 that found a state over 0.1 eV lower (3% of a mean formation energy) in 6 of them, by at most 0.8 eV. The larger ones among them had had about 50 to 65 starts on PET-MAD, where later ones have 112."], "first_starts_that_became_something_else_on_PET-MAD": {"[CH3][N]1[SiH]2[N]([CH3])[C]12[CH3]*": 3, "[CH3][N]1[Si]2[N]([CH3])[C]12[CH3]* + H*": 2}, "formation_energy_eV": {"reaction": "4 CH4(g) + 2 NH3(g) + SiH4(g) → SiHN(C(CH3)(NCH3))(CH3)* + 8 H2(g)", "rev-vdW-DF2": 3.38, "r²SCAN+rVV10": 3.66, "optB88-vdW": 3.29, "RPBE": 5.69, "range": "2.40 eV, 60% of their mean size (0.37 eV without RPBE)", "signs": "agree"}, "in_rev-vdW-DF2": {"bonded": "N to 1 Cu; Si to 3 Cu", "bonds_to_the_slab_Å": {"N5–Cu(s)": [2.06], "Si16–Cu(s)": [2.26, 2.39, 2.43]}, "own_bonds_Å": {"C1–N5": 1.46, "N5–C6": 1.32, "C6–C7": 1.51, "C6–N11": 1.36, "N11–C12": 1.47, "N11–Si16": 1.81, "Si16–H17": 1.51}, "bader_charge_e": 0.08, "bader_charges_e": {"C1": 0.32, "N5": -1.12, "C6": 1.03, "C7": 0.01, "N11": -1.41, "C12": 0.32, "Si16": 1.42}, "work_function_eV": {"clean": 5.02, "with_it": 3.58}, "d_band_centre_of_the_bonded_atoms_when_clean_eV": -2.44, "largest_move_of_a_slab_atom_Å": 0.3, "wavenumbers_cm-1": "37 54 66 92 125 135 162 178 206 218 231 250 288 335 392 414 433 521 546 651 794 843 964 1000 1024 1073 1086 1101 1120 1161 1336 1358 1373 1405 1413 1423 1429 1440 1450 1460 1527 2034 2858 2918 2921 2953 2958 2983 3008 3024 3073", "structure_Å": "C1 0.00 0.00 2.81; H2 -0.07 -0.16 3.90; H3 1.03 0.32 2.55; H4 -0.17 -0.98 2.32; N5 -1.01 0.93 2.32; C6 -1.30 1.97 3.08; C7 -0.38 2.44 4.18; H8 -0.20 3.52 4.06; H9 -0.81 2.29 5.18; H10 0.59 1.94 4.13; N11 -2.46 2.66 2.91; C12 -2.66 3.93 3.62; H13 -1.97 4.70 3.25; H14 -2.55 3.81 4.70; H15 -3.68 4.29 3.42; Si16 -3.83 2.19 1.81; H17 -4.93 2.46 2.81; Cu(s) -1.36 0.85 0.29; Cu(s) -3.93 0.78 0.05; Cu(s) -5.18 3.10 0.00; Cu(s) -2.66 3.13 -0.04"}, "run_times": ["a search for a fragment's poses with the learned potential PET-MAD (81 atoms): 730 s on 16 vCPUs (AMD EPYC).", "relaxations with a learned potential, and not DFT (81 atoms): 30 s on one shared H100.", "rev-vdW-DF2 relaxation of a slab, 6 runs (64 to 81 atoms): 33 to 389 s each on 16 vCPUs (AMD EPYC, Intel Xeon).", "rev-vdW-DF2 single point on a slab, with a search for lower electronic states, 3 runs (64 to 81 atoms): 22 to 624 s each on 16 vCPUs (AMD EPYC).", "r²SCAN+rVV10 single point on a slab, with a search for lower electronic states, 2 runs (64 to 81 atoms): 210 to 235 s each on 16 vCPUs (AMD EPYC).", "optB88-vdW single point on a slab, with a search for lower electronic states, 2 runs (64 to 81 atoms): 73 to 154 s each on 16 vCPUs (Intel Xeon).", "RPBE single point on a slab, with a search for lower electronic states, 2 runs (64 to 81 atoms): 50 to 132 s each on 16 vCPUs (AMD EPYC, Intel Xeon).", "rev-vdW-DF2 force constants of an adsorbate by finite differences in the DFT code, 3 runs (81 atoms): 816 to 1,512 s each on 16 vCPUs (AMD EPYC, Intel Xeon)."]}